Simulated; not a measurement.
{"formula": "CaCuSiO4·H2O", "space_group": "P2_1/c", "property": "Bader charges", "method": {"name": "r²SCAN+U (U = 3 eV on Cu), with Bader's analysis of the density", "program": "our DFT code", "known_error": "In our tests on over 100 crystals, our DFT code's and VASP's mean charges of an element differed by 0.01 e in the median, and by about 0.3 e at most, in perchlorates, where our DFT code's match a calculation with all the electrons."}, "notes": ["Sites are numbered by element in the order of the structure's list, and are given only where an element's atoms differ by 0.05 e or more.", "A Bader charge is not an oxidation state: in a salt it's usually smaller, and in an alloy it also counts how the atoms share the space.", "Our own script averages the atoms' charges, and gives any maximum of the density on a bond between two like atoms of a non-metal or metalloid to those atoms.", "The remaining notes are on the crystal's structure and ground state.", "In our tests on ten oxides and oxychlorides of divalent Cu, the gap in r²SCAN with a U missed measured ones by 0.4 eV on average, and was from 1.0 too narrow to 0.4 too wide.", "r²SCAN+U can choose the wrong magnetic order, or give one to a crystal that really has none."], "values": {"mean_charges_e": {"Ca": 1.64, "Cu": 1.22, "H": 0.63, "Si": 3.3, "O": -1.48}, "charges_of_unlike_sites_e": {"O1": -1.32, "O2": -1.52, "O3": -1.47, "O4": -1.52, "O5": -1.59}, "mean_basin_volumes_Å3": {"Ca": 11.6, "Cu": 12.9, "H": 1.5, "Si": 2.8, "O": 15.0}}, "structure": {"cell": {"a": 5.02, "b": 16.082, "c": 5.342, "beta": 102.98}, "sites": [["Ca", "4e", 0.1503, 0.1767, 0.3448], ["Cu", "2a", 0, 0, 0], ["Cu", "2d", 0.5, 0, 0.5], ["H", "4e", 0.1505, 0.6684, 0.7346], ["H", "4e", 0.3278, 0.739, 0.9097], ["Si", "4e", 0.4796, 0.1117, 0.9695], ["O", "4e", 0.1462, 0.7088, 0.8718], ["O", "4e", 0.1868, 0.6034, 0.4658], ["O", "4e", 0.344, 0.0543, 0.1685], ["O", "4e", 0.3448, 0.0859, 0.6729], ["O", "4e", 0.3982, 0.2062, 0.0271]], "relaxed_in": "r²SCAN+U (U = 3 eV on Cu)", "starting_structure": "a measured one from the Crystallography Open Database"}, "ground_state": {"method": "r²SCAN+U", "program": "our DFT code", "energy_above_hull_meV_per_atom": 0, "magnetic_order": "antiferromagnetic"}, "run_times": {"this_property": ["Our DFT code, r²SCAN+U single point with Bader charges (80 atoms, 48 k-points, spin-polarised): 3.4 min on 16 vCPUs (AMD EPYC)."]}}